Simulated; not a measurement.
{"formula": "Ca2Hf7O16", "space_group": "R-3", "property": "lattice thermal conductivity", "of": {"temperature_K": 600}, "method": {"name": "the phonons' Boltzmann equation with three-phonon, four-phonon and isotope scattering, and wave-like tunnelling between branches, on forces from r²SCAN", "program": "The DFT code, phono3py 4.13 and FourPhonon 1.3, with our own scripts for the force constants", "known_error": "In our test of r²SCAN near 300 K on 7 crystals with such strongly damped phonons, it was typically a factor of 1.4 from the measured value, and mostly too low."}, "notes": ["The crystal is taken as perfectly ordered, and any mixing of its elements on one kind of site, as in a solid solution, would usually lower the conductivity, and greatly if their masses differ widely.", "The conductivity is a mean over directions, for the perfect lattice as it is at 0 K, whether or not that survives to this temperature.", "The force constants were fitted to the forces in 56 randomly displaced supercells, with Born charges found by perturbation theory with r²SCAN.", "The strongest bonds set the cubic forces' share, which says little of a loosely held atom.", "The carriers' medians are weighted by the heat that each mode carries, and that of the free path needn't be the product of the other two. These medians follow whichever modes still carry the heat, so more scattering can raise them.", "Branches are counted from the lowest at each wavevector.", "The phonons' mesh has 225 wavevectors, and a listed mode's share of the heat is that of all its equivalent wavevectors together. The modes nearest Γ also stand for the longer waves that the mesh misses, so their shares, and those of the lowest frequencies, depend on the mesh.", "Tunnelling between branches is in the conductivity, and is left out of the shares of the heat and of the medians. Tunnelling isn't calculated again for any figure in grains, with one isotope or without four-phonon scattering.", "The grains' walls are taken to scatter every phonon.", "Wavevectors q are in the reciprocal axes of the conventional cell.", "The values leave out spin–orbit coupling.", "The remaining notes are on the crystal's structure and ground state.", "The gap in r²SCAN is typically 20 to 30% too narrow, by our tests."], "caution": "Some of these results are doubtful; see the notes after them.", "structure": {"cell": {"a": 6.327, "c": 26.355}, "sites": [["Ca", "6c", 0, 0, 0.3333], ["Hf", "3a", 0, 0, 0], ["Hf", "18f", 0.0016, 0.3725, 0.8859], ["O", "6c", 0, 0, 0.238], ["O", "6c", 0, 0, 0.4263], ["O", "18f", 0.0077, 0.2882, 0.9596], ["O", "18f", 0.0135, 0.2877, 0.1361]], "relaxed_in": "r²SCAN", "starting_structure": "a calculated one from the Materials Project"}, "values": {"conductivity_W_per_m_K": 2.7, "conductivity_by_axis_W_per_m_K": {"a": 2.7, "b": 2.7, "c": 2.5}, "isotopically_pure_conductivity_W_per_m_K": 2.7, "conductivity_in_100_nm_grains_W_per_m_K": 2.3, "lattice_thermal_diffusivity_mm2_per_s": 0.84, "isochoric_heat_capacity_MJ_per_m3_K": 3.16, "heat_carriers": {"median_free_path_nm": 17, "median_speed_km_per_s": 3.2, "median_lifetime_ps": 4.4, "percent_of_heat_capacity_that_carries_half_the_heat": 0.46}, "frequency_below_which_heat_is_carried_cm-1": {"50%": 61, "90%": 152}, "percent_of_heat_by_frequency_cm-1": {"0 to 50": 43, "50 to 100": 40, "100 to 150": 6, "150 to 200": 3, "200 to 250": 1, "250 to 300": 1, "300 to 350": 1, "over 350": 4}, "percent_of_heat_by_branch": {"1": 21, "2": 35, "3": 23, "4": 3, "5": 2, "6": 1, "7 to 75": 15}, "modes_that_carry_the_most_heat": [{"branch": 2, "at": "q = (1/5, 0, 0)", "equivalent_wavevectors": 6, "frequency_cm-1": 43, "speed_km_per_s": 3.3, "lifetime_ps": 17, "percent_of_heat": 8.3}, {"branch": 3, "at": "q = (0, 0, 1/3)", "equivalent_wavevectors": 2, "frequency_cm-1": 26, "speed_km_per_s": 6.1, "lifetime_ps": 35, "percent_of_heat": 5.0}, {"branch": 3, "at": "q = (1/5, 0, 0)", "equivalent_wavevectors": 6, "frequency_cm-1": 72, "speed_km_per_s": 5.4, "lifetime_ps": 3.7, "percent_of_heat": 4.8}, {"branch": 2, "at": "q = (1/5, 0, 1/3)", "equivalent_wavevectors": 6, "frequency_cm-1": 44, "speed_km_per_s": 3.3, "lifetime_ps": 11, "percent_of_heat": 4.7}, {"branch": 2, "at": "q = (0, 1/5, 1/3)", "equivalent_wavevectors": 6, "frequency_cm-1": 44, "speed_km_per_s": 3.3, "lifetime_ps": 11, "percent_of_heat": 4.5}, {"branch": 3, "at": "q = (0, 1/5, 1/3)", "equivalent_wavevectors": 6, "frequency_cm-1": 76, "speed_km_per_s": 5.2, "lifetime_ps": 3.7, "percent_of_heat": 4.0}, {"branch": 3, "at": "q = (1/5, 0, 1/3)", "equivalent_wavevectors": 6, "frequency_cm-1": 76, "speed_km_per_s": 5.2, "lifetime_ps": 3.4, "percent_of_heat": 3.6}, {"branch": 2, "at": "q = (0, 0, 1/3)", "equivalent_wavevectors": 2, "frequency_cm-1": 15, "speed_km_per_s": 3.5, "lifetime_ps": 69, "percent_of_heat": 3.2}], "heat_capacity_weighted_anharmonic_linewidth_percent_of_frequency": 6.1, "cubic_forces_at_classical_thermal_displacements_percent_of_harmonic": 18, "four_phonon_percent_of_heat_carrying_phonons_scattering": 9, "tunnelling_percent_of_conductivity": 32}, "ground_state": {"method": "r²SCAN", "program": "dft", "energy_above_hull_meV_per_atom": 3, "magnetic_order": "none"}, "notes_on_the_results": {"notes": ["The conductivity would be 7% higher without four-phonon scattering, and unchanged in the relaxation-time approximation.", "Our own correction for the longest sound waves, which phono3py's mesh samples poorly, gives 5% of the conductivity.", "At 600 K its phonons are strongly damped. Heat then also shifts their frequencies, which is left out, and can change the value by a third or more.", "A separate calculation of its harmonic spectrum, by frozen waves, found no imaginary mode at its own wavevectors."]}, "run_times": {"this_property": ["Drawing of randomly displaced supercells: 2 s on 4 vCPUs (AMD EPYC).", "r²SCAN single point, 60 runs: from 15 s (100 atoms, 2 k-points) to 95 s (125 atoms, 6 k-points) on 16 vCPUs (AMD EPYC), summing to 40 min.", "r²SCAN DFPT permittivity and Born charges with their ground state (25 atoms, 32 k-points, 32-point k-mesh for the field's response in a reduced basis): 2.2 min on 16 vCPUs (AMD EPYC).", "phono3py and FourPhonon, phonon Boltzmann transport with three-phonon scattering and randomly sampled four-phonon processes, after a fit of force constants to given forces (25 atoms, 225 three-phonon q-points): 4.3 min on 16 vCPUs (AMD EPYC).", "Together these used 12 vCPU-hours."]}}